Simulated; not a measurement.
{"formula": "NiAuIn", "space_group": "Imma", "property": "relaxed structure and formation energy", "method": {"name": "r²SCAN", "program": "dft", "known_error": "On alloys and other crystals with few anions or none in our tests, it missed measured formation enthalpies by 0.05 eV per atom and volumes by 1.5% on average. Its competing phases and elements may have used any of our builds. Put on one zero, their energies agreed within 0.13 meV per atom in nine of ten, but about one magnetic run in fifty ended in another state."}, "notes": ["A learned potential took the relaxation's first steps, and DFT finished it. No distortion of lower symmetry was looked for, except any that an order of spins or orbitals brings, so the crystal may be unstable against one.", "The values with spin–orbit coupling rest on a further run, with no atom moved. All the others leave it out.", "The hull is built from a list of measured and predicted phases of these elements, in the same method. Most of those were relaxed by a learned potential and then loosely by DFT, which in a few left the potential's cell as it was.", "In our tests the cohesive energies of 22 transition metals missed by 0.4 eV per atom on average, and a compound carries its elements' errors in proportion.", "The states at the Fermi level are averaged over about 0.1 eV.", "The formation energy is relative to ferromagnetic fcc Ni, fcc Au and tetragonal In.", "Our list of phases has no other structure of this formula, so none was compared."], "values": {"formation_energy_eV_per_atom": -0.162, "energy_above_hull_meV_per_atom": 24, "cohesive_energy_eV_per_atom": 3.65, "band_gap_eV": 0.0, "states_at_fermi_level_per_eV_per_atom": 0.38, "unenhanced_sommerfeld_coefficient_mJ_per_K2_per_mol_of_atoms": 0.9, "density_g_per_cm3": 11.21, "volume_Å3_per_atom": 18.3, "magnetic_order": "none", "formation_energy_with_spin_orbit_eV_per_atom": -0.169, "band_gap_with_spin_orbit_eV": 0.0, "states_at_fermi_level_with_spin_orbit_per_eV_per_atom": 0.39, "dimensions_of_bonding": 3, "is_polar": false, "nearest_neighbours_Å": {"Ni–Au": 2.63, "Ni–In": 2.63}, "neighbours": {"Ni": "4 Au at 2.63 Å, 4 In at 2.63 Å and 2 Ni at 2.77 Å", "Au": "4 Ni at 2.63 Å, 4 In (2 at 2.77 and 2 at 2.99 Å) and 2 Au at 3.32 Å", "In": "4 Ni at 2.63 Å, 4 Au (2 at 2.77 and 2 at 2.99 Å) and 2 In at 3.32 Å"}, "lowest_mixture_of_other_formulas": [{"formula": "AuIn", "space_group": "Cmcm", "share_of_atoms": 0.667, "formation_energy_eV_per_atom": -0.28, "structure_is_from": "our own calculations"}, {"formula": "Ni", "share_of_atoms": 0.333}], "energy_above_that_mixture_meV_per_atom": 24}, "structure": {"cell": {"a": 5.532, "b": 6.639, "c": 5.979}, "sites": [["Ni", "4c", 0.25, 0.25, 0.25], ["Au", "4a", 0, 0, 0], ["In", "4b", 0, 0, 0.5]], "relaxed_in": "r²SCAN", "before_relaxation": {"source": "a calculated one from the Alexandria database", "space_group": "Imma", "cell": {"a": 5.605, "b": 6.706, "c": 6.08}, "sites": [["Ni", "4c", 0.25, 0.25, 0.25], ["Au", "4a", 0, 0, 0], ["In", "4b", 0, 0, 0.5]]}}, "notes_on_the_results": {"notes": ["The relaxed crystal is itself among the listed phases, one from Alexandria.", "No lower state came from starting with parallel or opposed spins."]}, "run_times": {"relaxation_and_ground_state": ["The learned potential PET-OMat, first guess at the structure, which DFT may not use (6 atoms): 10 s on 4 vCPUs (Intel Xeon).", "r²SCAN single point, 12 runs: from 5 s (6 atoms, 384 k-points, light settings) to 1.7 min (12 atoms, 192 k-points, spin-polarised, light settings) on 4 vCPUs, summing to 4.7 min.", "r²SCAN relaxation (6 atoms, 7×7×7 k-mesh, 5 steps): 30 s on 4 vCPUs (Intel Xeon Platinum 8259CL).", "r²SCAN single point with band energies (6 atoms, 432 k-points, bands at 326 k-points): 56 s on 4 vCPUs (Intel Xeon Platinum 8259CL).", "r²SCAN single point with density of states (6 atoms, 192 k-points, 1,536-point k-mesh for the density of states): 16 s on 4 vCPUs (AMD EPYC 9R45).", "r²SCAN+SOC single point with density of states (6 atoms, 192 k-points, 1,536-point k-mesh for the density of states): 66 s on 4 vCPUs (Intel Xeon 6975P-C).", "Together these used 31 vCPU-minutes."]}}